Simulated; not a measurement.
{"formula": "Mg8IrBi2", "space_group": "C2/m", "property": "relaxed structure and formation energy", "method": {"name": "r²SCAN", "program": "our DFT code", "known_error": "On alloys and other crystals with few anions or none in our tests, it missed measured formation enthalpies by 0.05 eV per atom and volumes by 1.5% on average. Its competing phases and elements may have used any of our builds. Put on one zero, their energies agreed within 0.13 meV per atom in nine of ten, but about one magnetic run in fifty ended in another state."}, "notes": ["A learned potential took the relaxation's first steps, and DFT finished it. No distortion of lower symmetry was looked for, except any that an order of spins or orbitals brings, so the crystal may be unstable against one.", "The values with spin–orbit coupling rest on a further run, with no atom moved. All the others leave it out. In our tests on six compounds, our DFT code and VASP differed by 0.01 eV per atom on average in the coupling's effect on the formation energy.", "The hull is built from a list of measured and predicted phases of these elements, in the same method. Most of those were relaxed by a learned potential and then loosely by DFT, which in a few left the potential's cell as it was.", "In our tests the cohesive energies of 22 transition metals missed by 0.4 eV per atom on average, and a compound carries its elements' errors in proportion.", "Without spin–orbit coupling, which lowers free atoms of Tl, Pb, Bi and Po, the cohesive energy is too high.", "The states at the Fermi level are averaged over about 0.1 eV.", "A label such as Mg1 counts that element's sites, in the structure's order.", "The formation energy is relative to hcp Mg, fcc Ir and rhombohedral Bi.", "Our list of phases has no other structure of this formula, so none was compared."], "values": {"formation_energy_eV_per_atom": -0.201, "energy_above_hull_meV_per_atom": 88, "cohesive_energy_eV_per_atom": 2.51, "band_gap_eV": 0.0, "states_at_fermi_level_per_eV_per_atom": 0.33, "unenhanced_sommerfeld_coefficient_mJ_per_K2_per_mol_of_atoms": 0.78, "density_g_per_cm3": 5.34, "volume_Å3_per_atom": 22.75, "magnetic_order": "none", "formation_energy_with_spin_orbit_eV_per_atom": -0.183, "band_gap_with_spin_orbit_eV": 0.0, "states_at_fermi_level_with_spin_orbit_per_eV_per_atom": 0.33, "dimensions_of_bonding": 3, "is_polar": false, "nearest_neighbours_Å": {"Mg–Ir": 2.62, "Mg–Mg": 2.88, "Mg–Bi": 3.02}, "neighbours": {"Mg1": "1 Ir at 2.62 Å, 5 Mg (2 at 2.97, 2 at 3.21 and 1 at 3.35 Å) and 2 Bi at 3.07 Å", "Mg2": "1 Ir at 2.63 Å, 5 Mg (2 at 2.99, 2 at 3.12 and 1 at 3.35 Å) and 3 Bi (1 at 3.07 and 2 at 3.13 Å)", "Mg3": "6 Mg at 2.94 to 3.21 Å and 3 Bi (1 at 3.02 and 2 at 3.31 Å)", "Mg4": "2 Ir at 2.76 Å, 7 Mg at 2.88 to 3.01 Å and 1 Bi at 3.19 Å [1 more Bi at 3.78 Å]", "Ir": "8 Mg (2 at 2.62, 2 at 2.63 and 4 at 2.76 Å)", "Bi": "9 Mg at 3.02 to 3.31 Å [1 more Mg at 3.78 Å]"}, "lowest_mixture_of_other_formulas": [{"formula": "Mg3Bi2", "space_group": "Ia-3", "share_of_atoms": 0.455, "formation_energy_eV_per_atom": -0.324, "structure_is_from": "the Materials Project"}, {"formula": "Mg44Ir7", "space_group": "F-43m", "share_of_atoms": 0.403, "formation_energy_eV_per_atom": -0.228, "structure_is_from": "the Materials Project"}, {"formula": "Mg3Ir", "space_group": "P6_3cm", "share_of_atoms": 0.142, "formation_energy_eV_per_atom": -0.35, "structure_is_from": "the Materials Project"}], "energy_above_that_mixture_meV_per_atom": 88}, "structure": {"cell": {"a": 16.645, "b": 4.703, "c": 6.994, "beta": 113.9}, "sites": [["Mg", "4i", 0.0822, 0, 0.4082], ["Mg", "4i", 0.1431, 0, 0.9272], ["Mg", "4i", 0.3326, 0, 0.7614], ["Mg", "4i", 0.4781, 0, 0.1792], ["Ir", "2a", 0, 0, 0], ["Bi", "4i", 0.3173, 0, 0.3163]], "relaxed_in": "r²SCAN", "before_relaxation": {"source": "a calculated one from the Alexandria database", "space_group": "C2/m", "cell": {"a": 16.78, "b": 4.741, "c": 6.956, "beta": 112.15}, "sites": [["Mg", "4i", 0.0862, 0, 0.4057], ["Mg", "4i", 0.1431, 0, 0.9223], ["Mg", "4i", 0.3307, 0, 0.7701], ["Mg", "4i", 0.4791, 0, 0.1858], ["Ir", "2a", 0, 0, 0], ["Bi", "4i", 0.3146, 0, 0.3176]]}}, "notes_on_the_results": {"notes": ["No lower state came from starting with parallel or opposed spins. The first, coarse run had moments, which died in the relaxation."]}, "run_times": {"relaxation_and_ground_state": ["The learned potential PET-MAD, first guess at the structure, which DFT may not use (11 atoms): 13 s on 4 vCPUs (AMD EPYC).", "Our DFT code, r²SCAN single point, 3 runs (11 atoms): from 13 s (128 k-points, light settings) to 48 s (50 k-points, spin-polarised) on 4 vCPUs (Intel Xeon), summing to 76 s.", "Our DFT code, r²SCAN single point, 7 runs: from 10 s to 27 s (both of those: 22 atoms, 64 k-points, spin-polarised, light settings) on 16 vCPUs, summing to 1.9 min.", "Our DFT code, r²SCAN relaxation, 3 runs (11 atoms): from 30 s (160 k-points, spin-polarised, 7 steps) to 43 s (384 k-points, 6 steps) on 16 vCPUs, summing to 1.7 min.", "Our DFT code, r²SCAN single point with band energies (11 atoms, 200 k-points, bands at 278 k-points): 20 s on 16 vCPUs (Intel Xeon).", "Our DFT code, r²SCAN single point with density of states (11 atoms, 72 k-points, 576-point k-mesh for the density of states): 16 s on 16 vCPUs (Intel Xeon).", "Our DFT code, r²SCAN+SOC single point with density of states (11 atoms, 72 k-points, 576-point k-mesh for the density of states): 44 s on 16 vCPUs (Intel Xeon).", "Together these used 85 vCPU-minutes."]}}